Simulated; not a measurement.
{"material": "amorphous In₇₆Ga₁₂Sn₁₂ oxide", "family": "amorphous oxide semiconductors", "design": {"base": "In", "second": "Sn", "second_percent": 12, "third": "Ga", "third_percent": 12, "fourth": null, "fourth_percent": 0}, "nominal_atomic_percent": {"Ga": 4.69, "In": 29.69, "O": 60.94, "Sn": 4.69}, "method": "One cell of this glass, which learned potentials quenched from the melt and DFT then relaxed. One cell's values scatter about the glass's. Springs kept the hot anions from pairing. So fast a quench leaves more disorder than a real glass has, and the composition may really crystallise or unmix. VASP then calculated the cells in r²SCAN+rVV10 at one k-point, without spin. A cell counts as relaxed if no force is over 0.15 eV/Å. A learned potential proposes how the ions follow a strain or a field, and directions in which it slides are pinned. That can leave one cell's modulus a fifth too high. The moduli are Voigt's averages, an upper bound. Neighbours are counted within 1.32 times the cation's usual distance to its three nearest anions, and their means are over the cations. The mean bond length averages each kind of bond's median. The formation energy is from the elements' crystals and molecules, whose runs had their own cutoff and k-meshes, with no correction. The electrons' responses are plain r²SCAN's. ε∞ is from our DFT code, by perturbation theory on a 3×3×3 mesh, with the cells as VASP had relaxed them. The ions' part of κ is VASP's, with Born charges from a finite field at one k-point. The spectrum is VASP's, of independent electrons on a 3×3×3 mesh, with the empty bands raised by HSE06's shift. Tauc's line is fitted where α is 30,000 to 200,000 per cm, and no gap is given where it ends well below the cells' lowest transitions. The index is at 633 nm, from our DFT code's ε∞, with that spectrum's dispersion.", "check_against_measurements": {"summary": "Against measurements on dense films and bulk glasses of oxides and oxynitrides, this method's mean error, and its root-mean-square error in a change, were: density 1% low and 5% (45 cases); Young's modulus 18% low and 21% (29 cases); index 1% high and 3% (34 cases); dielectric constant κ 3% low and 37% (76 cases); Tauc gap 13% low and 23% (31 cases, and 1 with no value). Over amorphous materials of all sorts, they were 1% high and 2% for 50 bond lengths, and 1% high and 13% for 53 coordination numbers. No formation energy or thermal conductivity was compared. Those cases had ε∞ from VASP's finite field at one k-point, so the index and κ with our DFT code's ε∞ haven't been compared with measurements.", "properties": {"density": {"bar": "met", "least_change_taken_as_resolved": "12%"}, "Young's modulus": {"bar": "missed, with an error in a change of 21% (23% among films), against a bar of 11% and 64% for predicting no change", "least_change_taken_as_resolved": "26%"}, "refractive index": {"bar": "missed, with an error in a change of 4.1% among films, against a bar of 3.5% and 19% for predicting no change", "least_change_taken_as_resolved": "7%"}, "dielectric constant κ": {"bar": "missed, with an error in a change of 37% (45% among films), against a bar of 15% and 90% for predicting no change", "least_change_taken_as_resolved": "57%"}, "mean bond length": {"bar": "missed, with an error in a change of 2.7% among films, against a bar of 2% and 22% for predicting no change", "least_change_taken_as_resolved": "4%"}, "mean coordination number": {"bar": "missed, with an error in a change of 13% (15% among films), against a bar of 10% and 69% for predicting no change", "least_change_taken_as_resolved": "17%"}}}, "atoms_in_the_cell": {"Ga": 5, "In": 29, "O": 59, "Sn": 4}, "density_g_per_cm3": 6.804, "youngs_modulus_gpa": 118.585, "mean_coordination": 5.684, "mean_bond_length_angstrom": 2.134, "formation_energy_ev_per_atom": -1.814, "static_dielectric_constant": 18.14, "refractive_index": 2.179, "bulk_modulus_gpa": 114.043, "shear_modulus_gpa": 44.692, "electronic_dielectric_constant": 4.456, "hse06_gap_between_levels_at_gamma_ev": 2.221, "failures": [], "structure_from_the_learned_potential": {"cubic_cell_side_angstrom": 10.766, "positions_angstrom": {"Ga": [[4.702, 4.536, 0.301], [5.575, 2.509, 9.17], [4.023, 10.694, 8.647], [9.71, 9.49, 9.703], [7.381, 4.562, 8.151]], "In": [[4.5, 5.642, 3.056], [10.575, 7.409, 3.953], [1.637, 4.557, 8.947], [6.175, 0.803, 6.305], [6.591, 10.689, 0.521], [7.269, 8.153, 4.237], [8.941, 1.745, 2.92], [3.415, 1.963, 1.322], [3.724, 2.852, 6.213], [5.898, 2.478, 3.494], [7.285, 7.231, 0.711], [1.441, 8.85, 7.321], [8.517, 1.657, 8.386], [1.462, 0.321, 4.635], [9.526, 6.008, 9.822], [0.9, 1.268, 7.612], [8.614, 5.185, 2.969], [6.905, 8.657, 8.168], [1.946, 9.782, 1.281], [4.471, 8.445, 5.92], [9.609, 7.078, 6.82], [1.406, 6.696, 1.145], [7.866, 3.407, 0.301], [2.294, 5.939, 5.891], [9.513, 9.383, 1.915], [4.339, 6.241, 8.558], [4.463, 8.259, 0.42], [1.015, 4.144, 2.971], [9.173, 0.022, 5.524]], "O": [[4.694, 1.297, 4.883], [4.463, 1.611, 7.861], [0.346, 10.408, 6.303], [0.654, 8.49, 2.42], [10.611, 5.814, 2.452], [9.803, 3.472, 3.851], [1.213, 4.404, 5.029], [2.547, 0.611, 2.885], [9.071, 8.621, 5.286], [10.155, 0.609, 9.091], [7.842, 9.733, 9.672], [2.393, 8.128, 0.003], [4.749, 10.264, 10.25], [5.203, 0.913, 2.14], [3.66, 8.961, 2.26], [7.945, 4.553, 6.319], [4.564, 3.716, 2.102], [2.248, 0.692, 0.106], [5.101, 3.92, 4.918], [8.076, 0.067, 1.992], [6.785, 2.573, 7.669], [0.595, 5.525, 10.411], [8.292, 5.439, 0.801], [8.158, 6.578, 8.335], [6.688, 6.014, 3.771], [0.01, 5.255, 7.432], [4.209, 2.812, 10.37], [9.858, 2.216, 6.672], [6.225, 4.286, 9.892], [10.698, 10.303, 0.472], [9.605, 2.367, 0.937], [8.801, 3.879, 9.167], [7.555, 1.341, 4.641], [7.481, 3.341, 2.427], [5.237, 6.216, 1.156], [5.678, 5.108, 7.522], [9.321, 7.939, 0.109], [2.291, 10.468, 8.217], [3.023, 4.574, 7.338], [1.956, 1.898, 5.918], [5.778, 9.514, 4.532], [7.007, 1.658, 10.15], [0.885, 7.488, 5.768], [10.447, 8.366, 8.359], [3.03, 9.663, 5.017], [10.287, 0.252, 3.698], [7.86, 10.648, 7.141], [5.685, 7.529, 9.53], [5.207, 9.805, 7.407], [8.58, 7.666, 2.741], [2.472, 5.736, 2.672], [6.271, 8.801, 1.424], [3.31, 5.389, 10.101], [6.504, 7.505, 6.239], [3.137, 7.482, 7.353], [9.46, 5.938, 4.957], [4.231, 6.456, 5.027], [1.497, 2.886, 1.445], [1.064, 2.633, 9.181]], "Sn": [[0.45, 1.617, 0.061], [10.019, 4.085, 5.849], [6.204, 5.481, 5.665], [4.282, 10.401, 3.499]]}}, "structure_relaxed_by_dft": {"cubic_cell_side_angstrom": 10.755, "positions_angstrom": {"Ga": [[4.697, 4.538, 0.306], [5.56, 2.511, 9.154], [4.003, 10.685, 8.653], [9.711, 9.484, 9.696], [7.374, 4.574, 8.147]], "In": [[4.493, 5.652, 3.05], [10.57, 7.391, 3.944], [1.653, 4.55, 8.942], [6.159, 0.8, 6.31], [6.579, 10.681, 0.533], [7.257, 8.147, 4.211], [8.93, 1.744, 2.921], [3.416, 1.962, 1.321], [3.711, 2.852, 6.204], [5.891, 2.483, 3.496], [7.298, 7.25, 0.669], [1.437, 8.842, 7.295], [8.503, 1.659, 8.382], [1.451, 0.31, 4.617], [9.533, 5.994, 9.797], [0.896, 1.27, 7.597], [8.602, 5.188, 2.947], [6.907, 8.664, 8.156], [1.95, 9.777, 1.274], [4.471, 8.438, 5.92], [9.591, 7.07, 6.804], [1.4, 6.692, 1.145], [7.859, 3.404, 0.302], [2.301, 5.933, 5.883], [9.516, 9.385, 1.931], [4.348, 6.251, 8.562], [4.464, 8.242, 0.435], [1.013, 4.13, 2.972], [9.157, 0.013, 5.524]], "O": [[4.684, 1.296, 4.876], [4.436, 1.61, 7.852], [0.338, 10.396, 6.29], [0.672, 8.487, 2.427], [10.599, 5.798, 2.443], [9.797, 3.458, 3.851], [1.209, 4.403, 5.03], [2.547, 0.616, 2.879], [9.055, 8.61, 5.273], [10.143, 0.6, 9.079], [7.832, 9.708, 9.694], [2.394, 8.12, 0.002], [4.74, 10.245, 10.255], [5.207, 0.915, 2.137], [3.66, 8.948, 2.273], [7.936, 4.54, 6.31], [4.562, 3.714, 2.109], [2.26, 0.693, 0.089], [5.096, 3.919, 4.916], [8.072, 0.076, 1.986], [6.769, 2.558, 7.641], [0.605, 5.514, 10.399], [8.278, 5.438, 0.783], [8.143, 6.56, 8.326], [6.681, 6.008, 3.76], [10.753, 5.253, 7.441], [4.184, 2.819, 10.353], [9.84, 2.211, 6.667], [6.219, 4.282, 9.875], [10.696, 10.303, 0.481], [9.595, 2.363, 0.937], [8.795, 3.854, 9.158], [7.548, 1.335, 4.648], [7.472, 3.341, 2.425], [5.237, 6.219, 1.156], [5.66, 5.105, 7.51], [9.352, 7.924, 0.11], [2.269, 10.452, 8.213], [3.019, 4.565, 7.332], [1.949, 1.889, 5.897], [5.775, 9.509, 4.535], [6.99, 1.657, 10.141], [0.882, 7.473, 5.759], [10.432, 8.356, 8.339], [3.023, 9.658, 5.022], [10.269, 0.233, 3.681], [7.847, 10.618, 7.149], [5.715, 7.525, 9.533], [5.194, 9.798, 7.41], [8.58, 7.651, 2.728], [2.467, 5.727, 2.671], [6.274, 8.791, 1.447], [3.304, 5.403, 10.097], [6.503, 7.499, 6.233], [3.137, 7.48, 7.351], [9.441, 5.928, 4.949], [4.229, 6.458, 5.02], [1.494, 2.873, 1.446], [1.06, 2.633, 9.166]], "Sn": [[0.453, 1.614, 0.055], [10.008, 4.081, 5.847], [6.206, 5.475, 5.656], [4.28, 10.396, 3.501]]}}, "run_times": ["r²SCAN response to a field in our DFT code, 4 runs (97 to 100 atoms): 27 to 30 s each on one H100."]}